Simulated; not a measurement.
{"film": "amorphous Nb₂O₅", "guest": "Pd", "charge": "+2", "method": "Plane-wave PAW DFT in our DFT code, at Γ, in fixed periodic cells with one added atom of the guest. Many starts were proposed by a learned potential, and r²SCAN found every structure here, with a cutoff of 330 eV, coarse grids and a held total spin. Energies are single points at those structures, with a free spin and the program's search for lower electronic states, in r²SCAN, r²SCAN+rVV10 and PBEsol at 570 eV, and in HSE06 and DD-PBE0 at 510 eV. (The cutoffs are smooth, and the program's warnings quote their upper ends, 10% higher.) Another method may prefer another site, spin or path than r²SCAN's. DD-PBE0 is PBE0 with 1/ε∞ of exact exchange, here 0.21. A full shell with a wide gap was tested for a magnetic state only in r²SCAN. There is no spin–orbit coupling, and no thermal or zero-point term. A cell's highest filled and lowest empty Kohn–Sham levels are given where they lie at the guest, shifted for its images, which can put them outside the gap.", "cells": "The film is modelled by 6 periodic cells, with no surface, which were chosen from 8 for a low energy and a wide gap. First the learned potential PET-MAD-S 1.6 quenched them from the melt at a median rate of about 60 K/ps, with springs to keep hot anions from pairing. r²SCAN, in an earlier build of our DFT code, then aged each by keeping whichever of over 100 local disturbances lowered it, and r²SCAN+rVV10 relaxed it to zero stress. This record uses 2 of them.", "check_against_measurements": "This film and charge haven't been checked. In the method's main check, which it missed, singly charged ions' barriers in SiO₂ and As₂Se₃ were about a quarter too low. Six looser comparisons were from 56% too low to 31% too high, and four disputed or doubtful measurements were missed by factors of 2 to 9.", "known_errors": "Cells' barriers scatter by a median 21% of their mean. A missed chain leaves a barrier too high, and a missed site too low. Searched twice as hard from another seed, 11 barriers under 2.8 eV moved by a mean of 7% (37% at worst). Higher ones are usually too high: 11 moved by a mean of 12% (39% at worst), mostly downwards. The RPA, at r²SCAN's structures, differed from 113 full shells' barriers by a mean of 4%, and VASP's r²SCAN from 14 barriers by 1%. In cells four times as large, 9 barriers at charge +1 moved by a mean of 1.4%, and 3 other saddles weren't found again. Real films have rarer and deeper traps, and other defects, than a few small cells do.", "film_alone": {"atoms_in_a_cell": {"Nb": 30, "O": 75}, "density_g_per_cm3": 4.68, "r²SCAN_permittivity_at_Γ_as_a_median_of_three_cells": {"static": 28.26, "optical": 4.8}, "gap_at_Γ_eV": {"r²SCAN": 3.12, "r²SCAN+rVV10": 3.12, "PBEsol": 2.72, "HSE06": 4.12, "DD-PBE0": 4.53}}, "definitions": "A cell's barrier is the highest top on the lowest chain of hops found that takes the guest from its lowest site to a site at least 10 Å away, and counts from the lowest site. The search, in r²SCAN, pulled the guest from the low sites in many directions, ran elastic bands between some of them, converged the saddles that mattered, and relaxed to both sides of each. The other methods were run only at the first site and r²SCAN's one or two highest tops, so they can miss their own highest. It's that atom's own barrier, with no field and no other defect. The charge is the whole cell's, and the barrier has no correction for its images. The film's strain energy is that of its atoms as they stand, with the guest taken away, over the untouched film. Its lasting change compares the last site with the first, each emptied and relaxed. Two of the film's atoms count as bonded up to 0.33 Å over their covalent radii's sum, unless both are Si, Ge, B or P and they share two or more N, O or C neighbours. A bond is listed as broken or made only if their distance also changes by over 0.5 Å, and a metal's contacts with metals, Si or Ge aren't listed.", "this_charge's_mean_energy_over_the_stablest_at_mid-gap_eV": {"r²SCAN": 0.0, "HSE06": 0.0}, "mean_barrier_eV": {"r²SCAN": 2.1, "r²SCAN+rVV10": 2.1, "PBEsol": 1.85, "HSE06": 2.14, "DD-PBE0": 2.13}, "methods_spread_percent_of_r²SCAN's": 14, "methods_agree_on_the_cells'_order": true, "rates": {"about": "log₁₀ of the rate a second of such a move, from each method's mean barrier, with an assumed prefactor of 10¹³ a second, no field, and the film and the charge unchanged. An error of 0.2 eV is 1.5 powers of ten at 400 °C.", "100 °C": {"r²SCAN": -15.4, "r²SCAN+rVV10": -15.4, "PBEsol": -12.0, "HSE06": -15.9, "DD-PBE0": -15.8, "r²SCAN's_slowest_and_fastest_cells": [-20.6, -10.1]}, "400 °C": {"r²SCAN": -2.7, "r²SCAN+rVV10": -2.7, "PBEsol": -0.9, "HSE06": -3.0, "DD-PBE0": -2.9, "r²SCAN's_slowest_and_fastest_cells": [-5.6, 0.2]}}, "by_cell": {"cell 1": {"search": "139 pulls and 8 bands met 132 sites and 18 converged saddles, in 5,952 force calls, of which the last 3,997 gained little or nothing.", "barrier_eV": {"r²SCAN": 2.49, "r²SCAN+rVV10": 2.47, "PBEsol": 2.12, "HSE06": 2.55, "DD-PBE0": 2.54}, "r²SCAN": {"lowest_site": {"film's_bonds_changed": {"broken": {"Nb–O": 1}}, "neighbours_Å": "O 2.00, O 2.03, O 2.06, O 2.15", "guest's_Bader_charge_e": 1.02, "cell's_moment_μB": 0, "highest_filled_level": {"over_the_film's_valence_edge_eV": 0.54, "share_on_the_guest": 0.59}, "lowest_empty_level": {"over_the_film's_valence_edge_eV": 2.35, "share_on_the_guest": 0.4}, "film's_strain_energy_eV": 2.36, "atoms_within_3.6_Å_of_the_guest_xyz": "O 0.63 1.72 -0.80; O 0.96 -0.79 -1.60; O -0.62 0.64 1.86; O -1.28 -1.53 0.81; O 1.86 -1.48 1.96; Nb -2.25 -0.56 2.20; O -3.02 0.88 0.74; O 2.52 1.74 1.32; O -0.94 -2.73 -1.67; O 2.98 -1.62 -0.06; Nb 3.22 -0.16 1.35; Nb -0.15 2.51 -2.43; O -1.18 3.10 1.23; O 0.56 -3.50 0.51"}, "highest_top": {"distance_from_the_lowest_site_Å": 9.6, "film's_bonds_changed_since_then": {"broken": {"Nb–O": 2}, "made": {"Nb–O": 4}}, "neighbours_Å": "O 2.00, O 2.01, O 2.10, O 2.30, O 2.31", "guest's_Bader_charge_e": 0.95, "cell's_moment_μB": 0, "highest_filled_level": {"over_the_film's_valence_edge_eV": 1.05, "share_on_the_guest": 0.56}, "lowest_empty_level": {"over_the_film's_valence_edge_eV": 2.34, "share_on_the_guest": 0.48}, "film's_strain_energy_eV": 3.03, "atoms_within_3.6_Å_of_the_guest_xyz": "O -1.35 1.12 -0.96; O -0.67 0.81 1.71; O 0.47 -0.97 -1.80; O 0.09 -1.71 1.54; O 1.91 0.22 1.27; Nb -0.77 0.24 -2.62; Nb -1.64 2.13 0.84; O -1.59 -2.25 -0.65; O 2.42 1.40 -0.93; Nb 1.11 -0.54 2.75; O 0.56 1.71 -2.72; O -0.26 3.27 0.07; Nb -0.59 -3.21 0.64; O 2.78 -1.86 -0.09"}, "hops": [{"top_eV": 1.24, "neighbours_at_the_top_Å": "O 1.91, O 2.02, O 2.12, O 2.62", "next_site_eV": 0.98, "neighbours_there_Å": "O 1.98, O 2.02, O 2.17, O 2.30, O 2.61", "guest_moves_Å": 2.6, "film's_largest_move_Å": 2.8, "lesser_sites_passed": 2}, {"top_eV": 1.66, "neighbours_at_the_top_Å": "O 1.98, O 2.02, O 2.22, O 2.28, O 2.50", "next_site_eV": 1.25, "neighbours_there_Å": "O 1.90, O 2.07, O 2.10, O 2.30", "guest_moves_Å": 1.1, "film's_largest_move_Å": 0.7}, {"top_eV": 1.73, "neighbours_at_the_top_Å": "O 1.97, O 1.99, O 2.08, O 2.25, O 2.55", "next_site_eV": 1.37, "neighbours_there_Å": "O 1.94, O 2.01, O 2.03, O 2.08", "guest_moves_Å": 1.5, "film's_largest_move_Å": 0.6, "lesser_sites_passed": 1}, {"top_eV": 2.07, "neighbours_at_the_top_Å": "O 1.92, O 2.09, O 2.13, O 2.16, O 2.46", "next_site_eV": 1.54, "neighbours_there_Å": "O 1.97, O 1.99, O 2.07, O 2.08", "guest_moves_Å": 1.3, "film's_largest_move_Å": 1.4, "lesser_sites_passed": 1}, {"top_eV": 2.37, "neighbours_at_the_top_Å": "O 1.89, O 2.11, O 2.13, O 2.22, O 2.42", "next_site_eV": 1.52, "neighbours_there_Å": "O 1.93, O 2.02, O 2.07, O 2.08", "guest_moves_Å": 3.4, "film's_largest_move_Å": 1.2, "lesser_sites_passed": 5}, {"top_eV": 2.49, "neighbours_at_the_top_Å": "O 2.00, O 2.01, O 2.10, O 2.30, O 2.31", "next_site_eV": 1.71, "neighbours_there_Å": "O 1.97, O 2.00, O 2.01, O 2.03", "guest_moves_Å": 2.1, "film's_largest_move_Å": 0.4, "lesser_sites_passed": 1}], "film's_bonds_changed_at_the_end": {"broken": {"Nb–O": 3}, "made": {"Nb–O": 4}}, "lasting_change_in_the_film_eV": 0.55}}, "cell 2": {"search": "426 pulls and 11 bands met 219 sites and 32 converged saddles, in 11,943 force calls, of which the last 3,810 gained little or nothing.", "barrier_eV": {"r²SCAN": 1.71, "r²SCAN+rVV10": 1.73, "PBEsol": 1.57, "HSE06": 1.72, "DD-PBE0": 1.71}, "r²SCAN": {"lowest_site": {"film's_bonds_changed": {"broken": {"Nb–O": 4}, "made": {"Nb–O": 2}}, "neighbours_Å": "O 2.00, O 2.00, O 2.01, O 2.04, O 2.59", "guest's_Bader_charge_e": 1.02, "cell's_moment_μB": 0, "highest_filled_level": {"over_the_film's_valence_edge_eV": 0.86, "share_on_the_guest": 0.69}, "lowest_empty_level": {"over_the_film's_valence_edge_eV": 2.8, "share_on_the_guest": 0.38}, "film's_strain_energy_eV": 2.0, "atoms_within_3.6_Å_of_the_guest_xyz": "O -1.37 0.73 -1.26; O -0.12 1.21 1.59; O 1.34 -0.72 1.32; O 0.23 -1.34 -1.51; O -1.73 -1.92 0.13; Nb 1.84 1.14 1.87; Nb -1.69 -1.48 -1.99; O 2.48 1.80 0.31; O 2.91 -0.79 -0.99; O -1.68 2.89 0.50; Nb 2.83 -1.98 0.86"}, "highest_top": {"distance_from_the_lowest_site_Å": 4.8, "film's_bonds_changed_since_then": "none", "neighbours_Å": "O 2.00, O 2.02, O 2.04, O 2.61, O 2.64, Nb 2.66", "guest's_Bader_charge_e": 0.91, "cell's_moment_μB": 0, "highest_filled_level": {"over_the_film's_valence_edge_eV": 0.56, "share_on_the_guest": 0.56}, "lowest_empty_level": {"over_the_film's_valence_edge_eV": 1.65, "share_on_the_guest": 0.49}, "film's_strain_energy_eV": 2.33, "atoms_within_3.6_Å_of_the_guest_xyz": "O 1.13 1.45 0.79; O 1.64 -0.21 -1.15; O -1.54 0.26 1.32; O 0.69 -1.89 1.67; O -0.11 1.67 -2.05; Nb -1.25 -1.91 1.36; Nb 1.72 1.75 -1.29; O -2.10 -1.86 -0.37; O -0.27 -0.92 -2.75; Nb -1.34 0.64 -3.03; O 1.67 0.13 3.15; O -2.76 1.28 -1.90"}, "hops": [{"top_eV": 1.4, "neighbours_at_the_top_Å": "O 1.91, O 1.99, O 2.01, O 2.14, O 2.50", "next_site_eV": 0.76, "neighbours_there_Å": "O 1.92, O 1.94, O 1.99, O 2.02", "guest_moves_Å": 3.3, "film's_largest_move_Å": 1.3, "lesser_sites_passed": 6}, {"top_eV": 1.64, "neighbours_at_the_top_Å": "O 1.90, O 1.91, O 1.96, O 2.31, O 2.46", "next_site_eV": 0.08, "neighbours_there_Å": "O 1.93, O 1.96, O 2.07, O 2.08", "guest_moves_Å": 1.4, "film's_largest_move_Å": 1.1, "lesser_sites_passed": 2}, {"top_eV": 1.41, "neighbours_at_the_top_Å": "O 1.93, O 1.96, O 2.11, O 2.44", "next_site_eV": 0.73, "neighbours_there_Å": "O 1.94, O 1.96, O 2.04, O 2.06", "guest_moves_Å": 1.0, "film's_largest_move_Å": 0.7}, {"top_eV": 1.71, "neighbours_at_the_top_Å": "O 2.00, O 2.02, O 2.04, O 2.61, O 2.64, Nb 2.66", "next_site_eV": 0.5, "neighbours_there_Å": "O 1.97, O 2.01, O 2.06, O 2.10", "guest_moves_Å": 2.9, "film's_largest_move_Å": 0.9, "lesser_sites_passed": 4}, {"top_eV": 1.52, "neighbours_at_the_top_Å": "O 1.95, O 2.03, O 2.30, O 2.46, O 2.51", "next_site_eV": 0.11, "neighbours_there_Å": "O 1.96, O 1.98, O 2.05, O 2.06", "guest_moves_Å": 2.5, "film's_largest_move_Å": 0.7, "lesser_sites_passed": 2}, {"top_eV": 1.35, "neighbours_at_the_top_Å": "O 1.91, O 2.02, O 2.03, O 2.34, O 2.50", "next_site_eV": 0.72, "neighbours_there_Å": "O 1.93, O 2.02, O 2.03, O 2.05", "guest_moves_Å": 3.4, "film's_largest_move_Å": 0.6, "lesser_sites_passed": 4}], "film's_bonds_changed_at_the_end": {"made": {"Nb–O": 3}}, "lasting_change_in_the_film_eV": 0.18}}}, "doubts": ["Some of these results are doubtful; see the notes after them."], "notes_on_the_results": {"doubts": ["In cell 1 the guest leaves the film damaged, so a lower way probably exists, which may be a collective one."]}, "run_times": ["further relaxations at one charge, in r²SCAN at the searches' cutoff, in our DFT code, 2 runs (106 atoms): 108 to 111 s each on one H100.", "a stretch of the search for hops, in r²SCAN at the searches' cutoff, in our DFT code, 2 runs (106 atoms): 801 to 1,617 s each on one H100.", "single points in r²SCAN, with the search for lower states, in our DFT code, 8 runs (105 to 106 atoms): 217 to 2,291 s each on 8 vCPUs (AMD EPYC 9755).", "single points in r²SCAN, then r²SCAN+rVV10, then PBEsol, with the search for lower states, in our DFT code, 6 runs (106 atoms): 383 to 1,317 s each on 8 vCPUs (AMD EPYC 9755).", "single points in HSE06, then DD-PBE0, with the search for lower states, in our DFT code, 6 runs (106 atoms): 37 to 43 s each on one H100.", "relaxations of the film with the guest taken out, in r²SCAN at the searches' cutoff, in our DFT code, 2 runs (105 atoms): 281 to 307 s each on 4 vCPUs (AMD EPYC 9755)."]}